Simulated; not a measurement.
{"molecule": "Ru(PhEt)(chd)", "what": "The cross section and rate for the ionisation of (1,3-cyclohexadiene)(ethylbenzene)ruthenium by electrons, with its polarisability, in the gas", "formula": "C14H18Ru", "ligands": {"PhEt": "ethylbenzene", "chd": "1,3-cyclohexadiene"}, "about": "Each species is calculated as one molecule in vacuum, in its lowest form found. Molecules are chosen to fill series, and some have never been made.", "series": ["The ions of Ru(chd)L (L neutral), in the gas", "The ions of Ru(PhEt)L (L neutral), in the gas"], "method": {"structure": "The lowest form found of the neutral, a singlet, from starts that the learned potential OrbMol-v2 proposed. It was relaxed in ωB97X-D3(BJ), in PySCF.", "cross_section": "The binary-encounter-Bethe (BEB) model of Kim and Rudd (Phys. Rev. A 50, 3954), a formula with no fitted constant, on the binding and kinetic energies of Hartree–Fock orbitals from PySCF 2.15.1. Those are in def2-TZVP. The level with the largest share (78%) of the orbital that ωB97X-D3(BJ)'s ion lacks is moved to ωB97M-V's vertical ionisation energy, as is any that lies above that, and the others keep Hartree–Fock's energies, which are often too deep. The rates depend strongly on those levels, so they're rougher than the peak. It's the total over all the ions that a collision gives, but leaves out excitation followed by autoionisation. Orbitals of like energies are listed together. Atoms beyond Ne have that basis uncontracted, and SBKJC core potentials, after Huo and Kim (Chem. Phys. Lett. 319, 576). Ionisation from those cores is left out.", "on_G₀W₀'s_levels": "The same sum, on ωB97X-D3(BJ)'s orbitals in that basis, with their binding energies from PySCF's G₀W₀ (density-fitted, by analytic continuation), and with no level moved. Each estimates a band of the photoelectron spectrum, without spin–orbit coupling, though beyond about 20 eV a real band often breaks up into satellites. Levels that DFT puts deeper than 40 eV only keep DFT's energies, and are marked so. A level's make-up is Löwdin's, in the free atoms' orbitals.", "dipole_and_polarisability": "ωB97M-V without its VV10 term, in PySCF, with all electrons in x2c-TZVPPall and diffuse functions. The polarisability is the electronic part alone, from the dipole in small static fields."}, "checks_against_measurements": ["On 1 measured peak cross section of a transition metal's compound, BEB on Hartree–Fock's levels is off by 0.30 Å² (2.0%), but that is too few to judge. BEB on G₀W₀'s levels is off by 9.7%.", "The rates, and the cross sections away from the peak, aren't checked.", "On 23 measured first photoelectron bands of transition metals' compounds (mostly closed shells), G₀W₀ is off by a mean of 0.25 eV (2.6%) and at most 0.7 eV, which passes the limit of 5% that was set beforehand. Their deeper levels aren't checked.", "On 16 measured polarisabilities (of hydrides, halides, three metallocenes and OsO4), ωB97M-V is off by a mean of 0.31 Å³ (3.6%), which passes the limit of 6% that was set beforehand, as do its trends. It had no case like this one, so this counts as unchecked."], "vertical_ionisation_energy_eV": {"ωB97M-V": 6.69, "PBE0-D3(BJ)": 6.65, "r²SCAN-D4": 6.68, "B2GP-PLYP-D3(BJ)": 7.03}, "Hartree–Fock_orbitals_[binding_eV,kinetic_eV,electrons]": [[7.1, 41.2, 2, "moved to the ionisation energy"], [8.4, 38.7, 2], [8.9, 56.4, 2], [9.2, 53.9, 2], [9.5, 58.6, 2], [10.9, 36.5, 4], [11.2, 34.8, 2], [12.1, 35.2, 4], [12.8, 29.0, 2], [13.4, 31.7, 2], [13.4, 36.2, 2], [13.9, 30.8, 2], [14.3, 33.5, 6], [14.7, 30.6, 2], [15.1, 31.5, 2], [15.4, 31.0, 2], [16.1, 24.3, 2], [16.1, 30.2, 2], [16.9, 30.7, 4], [17.4, 34.2, 2], [17.9, 33.3, 4], [18.0, 26.4, 2], [19.6, 28.0, 2], [21.6, 36.6, 4], [22.0, 36.4, 2], [23.2, 38.1, 2], [23.9, 37.1, 2], [26.0, 39.3, 2], [27.0, 38.6, 4], [28.3, 41.7, 2], [29.7, 38.1, 4], [32.1, 38.8, 2], [58.9, 59.5, 6], [86.3, 37.1, 2], [305.6, 435.9, 28]], "BEB_cross_section_Å²": {"8 eV": 0.382, "10 eV": 1.52, "12 eV": 3.31, "15 eV": 7.13, "20 eV": 14.9, "30 eV": 26.4, "50 eV": 36.1, "70 eV": 38.2, "100 eV": 37.2, "200 eV": 29.6, "500 eV": 17.4, "1000 eV": 10.5}, "its_peak": {"eV": 74, "Å²": 38.2}, "BEB_rate_coefficient_for_Maxwellian_electrons_m³_per_s": {"kT = 2 eV": {"value": 2e-15, "with_the_methods'_highest_and_lowest_ionisation_energies": [1.8e-15, 2e-15]}, "kT = 3 eV": {"value": 1.1e-14, "with_the_methods'_highest_and_lowest_ionisation_energies": [1.1e-14, 1.2e-14]}, "kT = 5 eV": {"value": 6e-14, "with_the_methods'_highest_and_lowest_ionisation_energies": [5.8e-14, 6e-14]}, "kT = 10 eV": {"value": 2.8e-13, "with_the_methods'_highest_and_lowest_ionisation_energies": [2.7e-13, 2.8e-13]}}, "on_G₀W₀'s_levels": {"G₀W₀_levels_[binding_eV,kinetic_eV,electrons,make-up]": [[6.8, 45.9, 2, "55% C 2p, 35% Ru 4d"], [7.0, 61.0, 2, "79% Ru 4d"], [7.6, 48.2, 2, "50% C 2p, 45% Ru 4d"], [7.7, 53.3, 2, "65% Ru 4d, 32% C 2p"], [8.2, 45.6, 2, "48% C 2p, 40% Ru 4d"], [10.2, 36.2, 4, "79% C 2p"], [10.5, 35.3, 2, "81% C 2p"], [11.2, 35.9, 4, "74% C 2p"], [12.1, 32.5, 4, "60% C 2p, 33% H 1s"], [12.1, 36.6, 2, "69% C 2p, 28% H 1s"], [12.8, 33.8, 4, "71% C 2p, 26% H 1s"], [13.1, 33.5, 4, "76% C 2p"], [13.4, 31.5, 2, "69% C 2p, 25% H 1s"], [13.8, 31.5, 4, "80% C 2p"], [14.6, 31.5, 2, "72% C 2p, 23% H 1s"], [14.8, 25.0, 2, "72% C 2p, 22% H 1s"], [15.1, 31.2, 4, "70% C 2p, 22% H 1s"], [15.8, 35.4, 2, "37% H 1s, 37% C 2p"], [15.9, 33.5, 4, "63% C 2p, 23% H 1s"], [16.3, 26.1, 2, "63% C 2p, 26% H 1s"], [17.4, 28.6, 2, "56% C 2p, 26% H 1s"], [18.8, 37.6, 2, "44% C 2p, 33% C 2s"], [19.2, 37.1, 4, "43% C 2p, 31% C 2s"], [19.9, 38.6, 2, "51% C 2p, 31% C 2s"], [20.8, 37.9, 2, "39% C 2s, 35% C 2p"], [22.3, 40.3, 2, "59% C 2s, 23% C 2p"], [23.2, 39.6, 4, "55% C 2s, 24% C 2p"], [23.9, 42.5, 2, "58% C 2s, 26% C 2p"], [25.2, 38.8, 4, "64% C 2s"], [26.8, 39.3, 2, "67% C 2s"], [52.1, 59.8, 6, "97% Ru 4p", "DFT's"], [75.5, 37.4, 2, "93% Ru 4s", "DFT's"], [279.7, 435.5, 28, "99% C 1s", "DFT's"]], "BEB_cross_section_Å²": {"8 eV": 0.625, "10 eV": 2.58, "12 eV": 5.09, "15 eV": 10.4, "20 eV": 20.0, "30 eV": 33.3, "50 eV": 43.5, "70 eV": 45.2, "100 eV": 43.5, "200 eV": 34.1, "500 eV": 19.8, "1000 eV": 12.0}, "its_peak": {"eV": 70, "Å²": 45.2}, "BEB_rate_coefficient_for_Maxwellian_electrons_m³_per_s": {"kT = 2 eV": 3.1e-15, "kT = 3 eV": 1.7e-14, "kT = 5 eV": 8.2e-14, "kT = 10 eV": 3.6e-13}, "agreement": "Its first level, at 6.75 eV, is 1% above ωB97M-V's vertical ionisation energy without its spin–orbit shift. Its peak is 18% above that on Hartree–Fock's levels, and its rate at kT = 3 eV is 47% above theirs."}, "in_ωB97M-V": {"dipole_moment_D": 2.25, "mean_polarisability_Å³": 27.7}, "atoms_in_ωB97X-D3(BJ)_Å": "Ru 0.000 0.000 0.000; C -0.823 -3.143 3.355; C -0.011 -2.538 2.205; C -0.656 -1.290 1.654; C -1.597 -1.376 0.589; C -2.180 -0.183 0.066; C -1.855 1.087 0.602; C -0.882 1.176 1.635; C -0.319 -0.011 2.184; H -0.924 -2.427 4.186; H -0.340 -4.052 3.745; H -1.838 -3.412 3.022; H 1.007 -2.293 2.547; H 0.101 -3.269 1.389; H -1.848 -2.347 0.158; H -2.852 -0.248 -0.792; H -2.283 1.991 0.166; H -0.578 2.151 2.021; H 0.439 0.058 2.967; C 1.944 -1.761 -1.550; C 0.975 -1.231 -2.618; C 0.290 0.034 -2.116; C 1.064 1.070 -1.485; C 1.971 0.582 -0.497; C 1.922 -0.848 -0.332; H 2.973 -1.842 -1.948; H 1.655 -2.777 -1.235; H 1.502 -1.026 -3.569; H 0.204 -1.983 -2.850; H -0.543 0.381 -2.741; H 0.907 2.140 -1.647; H 2.553 1.256 0.139; H 2.460 -1.240 0.541", "run_times": ["ωB97X-D3(BJ) relaxations of a neutral species, with its vibrations, and its single points in four functionals and with spin–orbit coupling, and its ions at that structure, its Hartree–Fock orbitals and its dipole in small fields, in PySCF (33 atoms): 3,542 s on 16 vCPUs (AMD EPYC).", "ωB97X-D3(BJ) single points of a neutral and its cation, with the neutral's Hartree–Fock orbitals and G0W0 levels, in PySCF (33 atoms): 500 s on 32 vCPUs (Intel Xeon)."]}